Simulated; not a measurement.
{"formula": "RbGaCl4", "space_group": "Pnma", "property": "vacancy", "of": {"defect": "Rb vacancy", "charge": 0}, "method": {"name": "r²SCAN+rVV10 supercell, relaxed in a fixed cell", "program": "dft", "known_error": "In 25 pure metals the vacancy's energy was 0.3 eV from the measured one on average and up to 1.1 eV off, and five vacancies other than O's in compounds with a gap were 0.2 to 1.1 eV too low; no alloy or metallic compound was checked, and of magnetic compounds only two oxides, whose O vacancies were 0.3 and 0.9 eV too high."}, "notes": ["Only the neutral defect was calculated, though in a crystal with a gap a charged one may cost less.", "The remaining notes are on the crystal's structure and ground state.", "The gap of a halide in r²SCAN+rVV10 is typically 25 to 35% too narrow, by our tests."], "structure": {"cell": {"a": 10.961, "b": 6.985, "c": 9.237}, "sites": [["Rb", "4c", 0.1835, 0.25, 0.181], ["Ga", "4c", 0.0696, 0.25, 0.6892], ["Cl", "4c", 0.2321, 0.25, 0.5541], ["Cl", "4c", 0.4012, 0.25, 0.9349], ["Cl", "8d", 0.077, -0.0008, 0.8298]], "relaxed_in": "r²SCAN+rVV10", "starting_structure": "a measured one from the Crystallography Open Database"}, "values": {"formation_energy_with_its_atom_put_in_its_element_eV": null, "element_as": null, "change_of_net_moment_muB": null}, "ground_state": {"method": "r²SCAN+rVV10", "program": "dft", "energy_above_hull_meV_per_atom": 0, "magnetic_order": "none"}, "notes_on_the_results": {"notes": ["Its energy isn't settled. Of the 52 atoms over 5.4 Å away, it moves 13 by more than the 0.5 Å that is allowed. The largest such move is Cl's 0.98 Å, so the supercell may be too small for it, or the crystal unstable. The crystal itself has a lower form, into which the defect lets it relax. With the atom put back, the supercell of 72 atoms relaxes to 3 meV per atom under the crystal, or 0.21 eV in all. There Cl has moved furthest, by 0.53 Å, and to within 0.1 Å the space group is Pna2_1. In a supercell of 72 atoms that repeats every 11.6 Å, the calculation gave 6.34 eV for the vacancy, against bcc Rb (space group Im-3m). The vacancy is set against the supercell relaxed without it, which lies 0.21 eV under the undistorted crystal. The cell's net moment changed by 1.00 μB. A lone vacancy's energy in this crystal may be very different, so nothing here counts as a value. A learned potential (PET-OMat) gave DFT its first guess."]}, "run_times": {"this_property": ["The learned potential PET-OMat, relaxations of a supercell with a vacancy (71 atoms, 1 defect position): 2.3 min on 16 vCPUs (Intel Xeon).", "r²SCAN+rVV10 relaxation in a fixed cell, 7 runs (4 k-points): from 85 s (71 atoms, 13 steps) to 6.8 min (71 atoms, spin-polarised, 15 steps) on 16 vCPUs (Intel Xeon), summing to 24 min.", "r²SCAN+rVV10 single point, 11 runs: from 41 s (24 atoms, 36 k-points) to 1.8 min (71 atoms, 4 k-points, spin-polarised) on 16 vCPUs, summing to 13 min.", "r²SCAN+rVV10 single point (24 atoms, 12 k-points): 23 s on 4 vCPUs (Intel Xeon).", "Together these used 11 vCPU-hours.", "Its runs, timed or not, include those on the perfect crystal, but not any shared ones behind its element's energy."]}}